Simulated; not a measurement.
{"formula": "Sr2InN2", "space_group": "Cmce", "property": "plasma frequency and Fermi velocity", "method": {"name": "r²SCAN", "program": "The DFT code and BoltzTraP2 26.3.1", "known_error": "In our tests on 28 metals, its plasma frequencies missed the measured ones by 13% in the median and were mostly too high, most of all in the magnets Fe and FeSn, at 1.7 and 2.6 times the measured."}, "notes": ["BoltzTraP2 interpolated the bands from 283 irreducible k-points. The sums over the Fermi surface are at 300 K, without spin–orbit coupling. The plasma frequency is Drude's, unscreened. All electrons are taken to have one mean free path λ, which isn't calculated. Correlations that make electrons heavier are left out.", "These are the figures of the magnetic order that is given, and can change much with that order."], "caution": "The crystal's structure or ground state is in some doubt; see the notes after the results.", "structure": {"cell": {"a": 5.355, "b": 11.945, "c": 12.751}, "sites": [["Sr", "8f", 0, 0.0377, 0.142], ["Sr", "8f", 0, 0.1405, 0.5502], ["In", "8f", 0, 0.2368, 0.3212], ["N", "8f", 0, 0.0631, 0.3601], ["N", "8f", 0, 0.1546, 0.9499]], "relaxed_in": "r²SCAN", "starting_structure": "a calculated one from the Materials Project"}, "values": {"plasma_frequency_eV": 1.6, "rms_fermi_velocity_1e5_m_per_s": 2.27, "resistivity_times_mean_free_path_1e-16_ohm_m2": 49.8, "lowest_plasma_frequency_eV": 0.93, "highest_plasma_frequency_eV": 2.12, "resistivity_times_mean_free_path_along_best_axis_1e-16_ohm_m2": 32.7, "resistivity_times_mean_free_path_along_worst_axis_1e-16_ohm_m2": 96.7, "spin_polarisation_of_current_percent": 10}, "ground_state": {"method": "r²SCAN", "program": "dft", "energy_above_hull_meV_per_atom": 88, "magnetic_order": "ferromagnetic", "kind_of_order_is_decided_in_this_method": false}, "notes_on_the_results": {"notes": ["The plasma frequency is 2.12 eV along a, 1.51 along c and 0.93 along b, with a root mean square of 1.60.", "The resistivity times λ is 32.7 × 10⁻¹⁶ Ω m² along a, 51.7 along c and 96.7 along b, with a harmonic mean of 49.8.", "The mean plasma frequency is 1.18 eV for the majority spin and 1.07 eV for the minority spin, which add in squares. In these sums the two spins have 0.14 and 0.25 states per eV and atom, with root-mean-square velocities of 2.81 and 1.91 × 10⁵ m/s. With one relaxation time, the current's spin polarisation is 10%, in favour of the majority spin.", "The remaining notes are on the crystal's structure and ground state.", "The magnetic order is undecided, since the lowest states are too close to rank with confidence. DFT often gives a metal weak moments that the real one lacks, so this one's may not be real."]}, "run_times": {"this_property": ["r²SCAN single point with band energies, 5 runs (20 atoms, 240 k-points, spin-polarised): from 65 s (bands at 50 k-points) to 4.0 min (bands at 320 k-points) on 16 vCPUs (Intel Xeon), summing to 12 min.", "BoltzTraP2, band interpolation and Boltzmann transport, 3 runs (20 atoms, 18 bands): from 3 s (118 irreducible k-points) to 5 s (283 irreducible k-points) on 4 vCPUs (AMD EPYC), summing to 12 s.", "Together these used 3.2 vCPU-hours."]}}